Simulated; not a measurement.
{"formula": "Ti2Fe2Ru2GaAl", "space_group": "P-4m2", "property": "Mössbauer parameters", "of": {"nucleus": "99Ru"}, "method": {"name": "r²SCAN", "program": "dft", "known_error": "In our tests its isomer shifts missed 11 measured ones by 0.06 mm/s on average, of a range of 1.9."}, "notes": ["The parameters are for atoms at rest. Velocities are for the γ ray of 89.4 keV. The coupling is eQVzz, for the excited level's tabulated quadrupole moment Q of +231 mb (Stone, IAEA, INDC(NDS)-0833, 2021).", "The hyperfine field rests on the calculated magnetic order, leaves out its orbital and dipolar parts, which can be as large, and isn't given as a value. In our tests on two oxides, with parallel spins, it was 0.9 and 2.9 times the measured one.", "The isomer shift is against Ru metal, from the density at the nucleus by a straight line that is fitted to the measured shifts of 11 sites. Four of those are complex ions, which we calculated in salts of our own choice. We haven't compared this nucleus's calculated couplings with measured ones.", "The gradients are those of the magnetic state, whose order, uneven filling of the orbitals or slight distortion can give a site a gradient or an asymmetry that the structure's symmetry forbids.", "The remaining notes are on the crystal's structure and ground state.", "r²SCAN puts the magnetic metals Cr, Fe and Co too low in energy beside many of their compounds, so one that has been made can seem unstable, most of all where that element is among its competing phases.", "r²SCAN can give a metal moments that are too large, or that the real one lacks, and can choose the wrong order."], "structure": {"cell": {"a": 4.249, "c": 5.933}, "sites": [["Ti", "1a", 0, 0, 0], ["Ti", "1c", 0.5, 0.5, 0.5], ["Fe", "2g", 0, 0.5, 0.251], ["Ru", "2g", 0, 0.5, 0.7456], ["Ga", "1b", 0.5, 0.5, 0], ["Al", "1d", 0, 0, 0.5]], "relaxed_in": "r²SCAN", "starting_structure": "a calculated one from the Open Quantum Materials Database"}, "values": {"sites": {"Ru": {"isomer_shift_mm_per_s": -0.19, "quadrupole_coupling_mm_per_s": 0.06, "Vzz_1e21_V_per_m2": 0.82, "asymmetry": 0.15, "Vzz_axis": "at 17° to its shortest bond (to Ti)", "contact_hyperfine_field_T": null}}}, "ground_state": {"method": "r²SCAN", "program": "dft", "energy_above_hull_meV_per_atom": 80, "magnetic_order": "antiferromagnetic"}, "notes_on_the_results": {"notes": ["At Ru the calculation gives a contact hyperfine field of size 2.8 T.", "By Löwdin's projections, Ru's d orbitals hold 7.53 electrons, and dxy + dx²−y² − (dxz + dyz)/2 − dz² is +0.03, with z along the axis of Vzz. These counts move charge from anions to cations, so they compare only between sites with like neighbours, and to about 0.03 electron. A positive imbalance makes Vzz more positive, but uneven p orbitals, which aren't counted, often outweigh it."]}, "run_times": {"this_property": ["r²SCAN single point with electric field gradients, 2 runs (32 atoms, spin-polarised): 91 s (5×5×5 k-mesh) and 2.4 min (6×6×6 k-mesh) on 16 vCPUs (AMD EPYC).", "r²SCAN single point (32 atoms, 192 k-points, spin-polarised): 2.4 min on 16 vCPUs (AMD EPYC).", "Together these used 1.7 vCPU-hours."]}}